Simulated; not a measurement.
{"formula": "PdAu6Zn2", "space_group": "C2/m", "property": "Bader charges", "method": {"name": "r²SCAN, with Bader's analysis of the density", "program": "our DFT code", "known_error": "In our tests on over 100 crystals, our DFT code's and VASP's mean charges of an element differed by 0.01 e in the median, and by about 0.3 e at most, in perchlorates, where our DFT code's match a calculation with all the electrons."}, "notes": ["Sites are numbered by element in the order of the structure's list, and are given only where an element's atoms differ by 0.05 e or more.", "A Bader charge is not an oxidation state: in a salt it's usually smaller, and in an alloy it also counts how the atoms share the space.", "Our own script averages the atoms' charges, and gives any maximum of the density on a bond between two like atoms of a non-metal or metalloid to those atoms.", "Electrons between the atoms, as in an electride, count as an atom's unless the density has a maximum there.", "The values leave out spin–orbit coupling."], "values": {"mean_charges_e": {"Pd": -0.13, "Au": -0.21, "Zn": 0.68}, "charges_of_unlike_sites_e": {"Au1": -0.28, "Au2": -0.19, "Au3": -0.15}, "mean_basin_volumes_Å3": {"Pd": 15.7, "Au": 18.3, "Zn": 11.3}}, "structure": {"cell": {"a": 12.686, "b": 3.706, "c": 6.564, "beta": 106.06}, "sites": [["Pd", "2a", 0, 0, 0], ["Au", "4i", 0.1007, 0, 0.6533], ["Au", "4i", 0.2106, 0, 0.333], ["Au", "4i", 0.3346, 0, 0.006], ["Zn", "4i", 0.4487, 0, 0.6922]], "relaxed_in": "r²SCAN", "starting_structure": "a calculated one from the Alexandria database"}, "ground_state": {"method": "r²SCAN", "program": "our DFT code", "energy_above_hull_meV_per_atom": 21, "magnetic_order": "none"}, "run_times": {"this_property": ["Our DFT code, r²SCAN single point with Bader charges (9 atoms, 640 k-points): 22 s on 16 vCPUs (AMD EPYC)."]}}